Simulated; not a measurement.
{"formula": "Ge", "space_group": "Fd-3m", "property": "point defect", "of": {"defect": "interstitial F"}, "method": {"name": "r²SCAN supercell at one k-point, searched from several starting structures in PBEsol, corrected for its size, and set against HSE06's band edges, with the energies from a larger supercell of 256 atoms", "program": "VASP 6.6.1, with our DFT code for the band edges and the permittivity, and pydefect 0.10.1 for the correction", "known_error": "This sort of defect wasn't checked systematically, but donors' levels deeper than 0.1 eV were 0.4 eV from measured ones on average, and anion vacancies' 0.6 eV; formation energies were 0.5 eV off for Schottky and Frenkel pairs, nearly all in halides, and a like calculation of neutral oxygen vacancies was 0.8 eV off; those tests had no larger supercell. This method failed a later check on impurities in Ge, which was that check's only host with a gap under 1 eV. It missed 7 of 21 measured levels, and we allowed at most a fifth. With each missed one put at a band edge, it was off by 24% of the gap on average, and a guess of mid-gap by 23%. That leaves out 9 more, which it hadn't settled or hadn't been run for. None of our checks against measurement used the larger supercell that is used here, or its k-point."}, "notes": ["Charges from +1 to −1 were calculated, in a supercell of 54 atoms whose images lie 12.0 Å apart. There, at one mean-value k-point, away from Γ, VASP relaxed nine defect structures with PBEsol, and then, with r²SCAN, the best at each charge that the defect held. A relaxation stops, often at its first step in the second functional, once it is predicted to gain under 4 meV more in the first or 8 meV in the second, and that gain is counted. One that runs out of steps may have up to 50 meV left. The size correction (after Kumagai and Oba) uses a static permittivity of 17.5. Across a direct gap of only 0.37 eV that permittivity may be too large, and so the correction too small.", "F₂ is taken as no richer than at 1000 K and 1 bar, and all else is at 0 K.", "Only the nearest neighbours are listed, so longer bonds may be left out."], "caution": "The crystal's structure or ground state is in some doubt; see the notes after the results.", "structure": {"origin_choice": 2, "cell": {"a": 5.673}, "sites": [["Ge", "8a", 0.125, 0.125, 0.125]], "relaxed_in": "r²SCAN", "starting_structure": "a measured one from the Crystallography Open Database"}, "values": {"host_band_gap_eV": 0.77, "stable_charges": null, "transition_levels": [{"charges": "+1/-1", "above_valence_band_eV": null, "below_conduction_band_eV": null}], "formation_energy_with_fermi_level_at_valence_band_top_eV": {"+1": 1.52, "-1": 1.56}, "formation_energy_with_fermi_level_in_mid_gap_eV": 1.18, "growth_for_these_energies": {"favours_the_defect": "most", "chemical_potentials_from_elements_at_0_K_eV": {"F": -3.28}, "in_equilibrium_with": ["solid Ge₅F₁₂ from the Materials Project"]}}, "ground_state": {"method": "r²SCAN", "program": "our DFT code", "energy_above_hull_meV_per_atom": 0, "magnetic_order": "none"}, "notes_on_the_results": {"notes": ["Aligned by the mean electrostatic potential, HSE06's valence-band top lies 0.12 eV below r²SCAN's, and its conduction-band bottom 0.24 eV above r²SCAN's, whose gap is 0.41 eV with the supercell's settings. Unless it is said below, a deep level stays put while those edges move, so its depth changes by that edge's shift.", "With r²SCAN, VASP also relaxed the states that come within 1 eV of being stable in a larger supercell, of 256 atoms whose images lie 19.7 Å apart, and corrected them likewise. That changed their energies by +0.27 eV at +1 and −0.04 eV at −1. That cell is body-centred cubic, and its one k-point, the zone's corner P, at (¼, ¼, ¼), keeps the whole symmetry of a tetrahedral site. The first cell's k-point doesn't, and so it splits degenerate levels, and can lower a defect's energy and distort it falsely. So a distortion that is described here may be partly or wholly false. The results include those changes, while the structures and the energy of any state that wasn't run there are the first cell's. Counting from the valence-band top, the first cell alone gave (+1/−1) at 0.17 eV. Not all of that is settled. A still larger cell might move (+1/−1) by up to as much again, either way.", "No state at a charge of 0 was run in the larger supercell, since none was held and nearly stable in the first, though one might be there. That leaves the list of stable charges and the level (+1/−1) unsettled.", "At a charge of −1, it has 10 Ge at 2.39 to 2.87 Å. At a charge of +1, it has 2 Ge at 1.93 Å.", "These energies put the crystal 1 meV per atom above its competing phases of other formulas, which is within the functional's error, so it is taken as level with them, which narrows the chemical potentials' range or fixes them. From its element at 0 K, whatever else that would form, it costs 3.28 eV less.", "These numbers aren't settled, and are only for information. The charges that came out stable are +1 and −1. Counted from the valence-band top, the runs put the level (+1/−1) at 0.02 eV.", "The remaining notes are on the crystal's structure and ground state.", "In r²SCAN, a gap as narrow as this crystal's is often half the real one, or less."]}, "run_times": {"this_property": ["Our DFT code, r²SCAN single point (2 atoms, 6×6×6 k-mesh): 4 s on 4 vCPUs (Intel Xeon).", "Our DFT code, HSE06 single point with band energies (2 atoms, 7×7×7 k-mesh, bands at 3 k-points): 10 s on 16 vCPUs (AMD EPYC).", "Our DFT code, r²SCAN single point with band energies (2 atoms, 7×7×7 k-mesh, bands at 4 k-points): 5 s on 4 vCPUs (Intel Xeon).", "Our DFT code, r²SCAN DFPT Γ-point phonons, permittivity and Born charges with their ground state (2 atoms, 9×9×9 k-mesh, 9×9×9 k-mesh for the density and further k-points of its own for the field's response): 20 s on 4 vCPUs (Intel Xeon).", "pydefect, finite-size charge corrections, 11 runs: 2 to 3 s each on 4 vCPUs (AMD EPYC), summing to 28 s.", "Its runs, timed or not, include those on the perfect crystal, and any on an element, but not those behind its hull of competing phases."]}}